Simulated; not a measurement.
{"formula": "SrRhPdGe2", "space_group": "P4/nmm", "property": "relaxed structure and formation energy", "method": {"name": "r²SCAN", "program": "dft", "known_error": "On alloys and other crystals with few anions or none in our tests, it missed measured formation enthalpies by 0.05 eV per atom and volumes by 1.5% on average. Its competing phases and elements may have used any of our builds. Put on one zero, their energies agreed within 0.13 meV per atom in nine of ten, but about one magnetic run in fifty ended in another state."}, "notes": ["A learned potential took the relaxation's first steps, and DFT finished it. No distortion of lower symmetry was looked for, except any that an order of spins or orbitals brings, so the crystal may be unstable against one.", "The hull is built from a list of measured and predicted phases of these elements, in the same method. Most of those were relaxed by a learned potential and then loosely by DFT, which in a few left the potential's cell as it was.", "In our tests the cohesive energies of 22 transition metals missed by 0.4 eV per atom on average, and a compound carries its elements' errors in proportion.", "The states at the Fermi level are averaged over about 0.1 eV.", "A label such as Ge1 counts that element's sites, in the structure's order.", "Our list of phases has no other structure of this formula, so none was compared."], "structure": {"origin_choice": 2, "cell": {"a": 4.264, "c": 10.579}, "sites": [["Sr", "2c", 0.25, 0.25, 0.2506], ["Rh", "2a", 0.75, 0.25, 0], ["Pd", "2c", 0.25, 0.25, 0.6335], ["Ge", "2b", 0.75, 0.25, 0.5], ["Ge", "2c", 0.25, 0.25, 0.8811]], "relaxed_in": "r²SCAN", "before_relaxation": {"source": "a calculated one from the Open Quantum Materials Database", "space_group": "P4/nmm", "origin_choice": 2, "cell": {"a": 4.292, "c": 10.694}, "sites": [["Sr", "2c", 0.25, 0.25, 0.2493], ["Rh", "2a", 0.75, 0.25, 0], ["Pd", "2c", 0.25, 0.25, 0.6352], ["Ge", "2b", 0.75, 0.25, 0.5], ["Ge", "2c", 0.25, 0.25, 0.8803]]}}, "values": {"formation_energy_eV_per_atom": -0.76, "energy_above_hull_meV_per_atom": 30, "cohesive_energy_eV_per_atom": 4.58, "band_gap_eV": 0.0, "states_at_fermi_level_per_eV_per_atom": 0.35, "unenhanced_sommerfeld_coefficient_mJ_per_K2_per_mol_of_atoms": 0.84, "density_g_per_cm3": 7.64, "volume_Å3_per_atom": 19.23, "magnetic_order": "none", "dimensions_of_bonding": 3, "is_polar": false, "nearest_neighbours_Å": {"Rh–Ge": 2.48, "Pd–Ge": 2.56, "Sr–Pd": 3.25}, "neighbours": {"Sr": "4 Pd at 3.25 Å, 8 Ge (4 at 3.32 and 4 at 3.39 Å) and 4 Rh at 3.40 Å [1 more Ge at 3.91 Å]", "Rh": "4 Ge at 2.48 Å, 4 Rh at 3.02 Å and 4 Sr at 3.40 Å", "Pd": "5 Ge (4 at 2.56 and 1 at 2.62 Å) and 4 Sr at 3.25 Å", "Ge1": "4 Pd at 2.56 Å, 4 Ge at 3.02 Å and 4 Sr at 3.39 Å [distorted cuboctahedron]", "Ge2": "4 Rh at 2.48 Å, 1 Pd at 2.62 Å and 4 Sr at 3.32 Å [1 more Sr at 3.91 Å]"}, "lowest_mixture_of_other_formulas": [{"formula": "SrPd2Ge2", "space_group": "I4/mmm", "share_of_atoms": 0.5, "formation_energy_eV_per_atom": -0.731, "structure_is_from": "the Materials Project"}, {"formula": "SrRh2Ge2", "space_group": "I4/mmm", "share_of_atoms": 0.5, "formation_energy_eV_per_atom": -0.85, "structure_is_from": "the Materials Project"}], "energy_above_that_mixture_meV_per_atom": 30}, "notes_on_the_results": {"notes": ["The formation energy is relative to fcc Sr (ferromagnetic in r²SCAN, unlike the real metal; the moments lower that metal by about 8 meV per Sr atom), fcc Rh, fcc Pd (ferromagnetic in r²SCAN, unlike the real metal; the moments lower that metal by about 10 meV per Pd atom) and diamond Ge.", "No lower state came from starting with parallel or opposed spins."]}, "run_times": {"relaxation_and_ground_state": ["The learned potential PET-MAD, first guess at the structure, which DFT may not use (10 atoms): 16 s on 4 vCPUs (Intel Xeon).", "r²SCAN single point, 8 runs (10 atoms): from 4 s (196 k-points, light settings) to 21 s (192 k-points, spin-polarised, light settings) on 4 vCPUs (AMD EPYC), summing to 1.9 min.", "r²SCAN single point, 4 runs (20 atoms, spin-polarised, light settings): from 13 s (98 k-points) to 21 s (96 k-points) on 16 vCPUs (AMD EPYC), summing to 65 s.", "r²SCAN relaxation (10 atoms, 196 k-points, 5 steps): 23 s on 4 vCPUs (AMD EPYC).", "r²SCAN single point with band energies (10 atoms, 256 k-points, bands at 115 k-points): 11 s on 16 vCPUs (AMD EPYC).", "Together these used 30 vCPU-minutes."]}}